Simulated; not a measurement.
{"material": "amorphous C₆₁B₃₉ at 2.455 g/cm³", "family": "covalent amorphous films", "design": {"base": "B", "second": "C", "second_percent": 61, "third": null, "third_percent": 0, "fourth": null, "fourth_percent": 0, "packing": 81}, "nominal_atomic_percent": {"B": 39.0, "C": 61.0}, "method": "One cell of this glass, which learned potentials quenched from the melt and DFT then relaxed. One cell's values scatter about the glass's. Springs hindered gas molecules from forming while it was hot, and where there is Si they also hinder any O from bonding to C or H. The density is an input. So fast a quench leaves far more dangling bonds than a real film has, and the composition may really crystallise or unmix. VASP then calculated the cells in r²SCAN+rVV10 at one k-point, without spin. A cell counts as relaxed if no force is over 0.15 eV/Å. A learned potential proposes how the ions follow a strain or a field, and directions in which it slides are pinned. That can leave one cell's modulus a fifth too high. The moduli are Voigt's averages, an upper bound. Neighbours are counted within 0.4 Å of the sum of their covalent radii but not across four-membered rings, and their means are over the atoms other than hydrogen. The mean bond length averages each kind of bond's median, and leaves out bonds to hydrogen. The formation energy is from the elements' crystals and molecules, whose runs had their own cutoff and k-meshes, with no correction. The electrons' responses are plain r²SCAN's. The spectrum is of independent electrons on a finer mesh, with the empty bands raised by HSE06's shift. The index is at 633 nm, from ε∞ in a finite field, with that spectrum's dispersion. A defect's absorption can pull a cell's index below √ε∞.", "check_against_measurements": {"summary": "Against measurements on deposited films, at their measured densities, this method's mean error, and its root-mean-square error in a change, were: Young's modulus 15% high and 31% (9 cases, and 4 with no value); index 31% high and 76% (10 cases, and 7 with no value); dielectric constant κ 4% low and 23% (13 cases, and 1 with no value). Over amorphous materials of all sorts, they were 1% high and 2% for 50 bond lengths, and 1% high and 13% for 53 coordination numbers. The index did no better than predicting no change. No formation energy or thermal conductivity was compared.", "properties": {"Young's modulus": {"bar": "missed, with an error in a change of 31%, against a bar of 22% and 143% for predicting no change", "least_change_taken_as_resolved": "37%"}, "dielectric constant κ": {"bar": "missed, with an error in a change of 23%, against a bar of 15% and 40% for predicting no change", "least_change_taken_as_resolved": "27%"}, "mean bond length": {"bar": "missed, with an error in a change of 2.7% among films, against a bar of 2% and 22% for predicting no change", "least_change_taken_as_resolved": "4%"}, "mean coordination number": {"bar": "missed, with an error in a change of 13% (15% among films), against a bar of 10% and 69% for predicting no change", "least_change_taken_as_resolved": "17%"}}, "failed": {"refractive index": "an error in a change of 76%, against a bar of 3.5% and 18% for predicting no change"}}, "atoms_in_the_cell": {"B": 40, "C": 62}, "density_g_per_cm3": 2.455, "youngs_modulus_gpa": 309.423, "mean_coordination": 3.647, "mean_bond_length_angstrom": 1.579, "formation_energy_ev_per_atom": 0.418, "pressure_gpa": 1.547, "bulk_modulus_gpa": 206.087, "shear_modulus_gpa": 123.792, "hse06_gap_between_levels_at_gamma_ev": 0.851, "failures": ["It gave no response to a field. Its ε∞ was very uneven or far too large, as a level in the gap can make it, and is left out."], "structure_from_the_learned_potential": {"cubic_cell_side_angstrom": 9.268, "positions_angstrom": {"B": [[5.922, 8.676, 3.44], [2.721, 6.499, 9.182], [6.128, 3.195, 5.813], [1.945, 5.605, 1.679], [4.938, 0.916, 2.968], [2.254, 6.134, 4.188], [1.837, 1.221, 6.376], [0.119, 6.415, 8.436], [4.567, 7.675, 8.071], [0.572, 3.237, 6.832], [4.433, 5.541, 1.634], [5.798, 6.365, 6.241], [7.924, 3.439, 8.976], [7.323, 1.543, 7.716], [2.228, 1.272, 0.535], [5.592, 2.241, 2.146], [5.829, 5.227, 8.52], [0.045, 4.503, 3.343], [0.215, 3.844, 1.585], [3.913, 7.824, 4.814], [3.123, 0.319, 8.743], [2.084, 8.088, 7.579], [3.529, 7.69, 2.491], [1.851, 8.822, 3.525], [0.528, 6.58, 1.444], [3.024, 6.454, 6.427], [6.771, 6.369, 3.971], [8.958, 1.917, 4.914], [4.699, 1.276, 8.817], [7.96, 1.515, 2.388], [2.834, 3.154, 4.478], [0.348, 1.843, 0.674], [4.178, 3.578, 2.451], [8.149, 8.701, 4.33], [2.196, 1.845, 2.729], [7.187, 2.815, 4.414], [1.196, 4.312, 8.744], [2.395, 4.606, 6.216], [7.347, 7.259, 1.941], [7.455, 4.319, 5.602]], "C": [[6.281, 1.746, 6.633], [5.114, 4.689, 0.528], [1.334, 5.782, 0.049], [1.334, 1.164, 1.724], [2.665, 3.267, 2.896], [7.206, 7.779, 3.418], [8.54, 0.867, 3.792], [5.668, 2.148, 0.49], [6.101, 5.201, 3.106], [2.994, 2.796, 7.786], [8.512, 8.082, 5.757], [3.138, 1.996, 8.951], [0.306, 1.698, 6.505], [1.702, 5.887, 5.76], [4.697, 4.915, 3.173], [8.277, 4.778, 2.105], [4.125, 2.646, 6.976], [2.26, 0.959, 3.989], [4.535, 9.162, 5.291], [4.152, 0.301, 6.557], [9.003, 4.271, 6.03], [0.701, 8.121, 1.243], [7.925, 6.046, 9.054], [8.803, 3.576, 4.618], [3.201, 6.998, 7.841], [1.201, 5.567, 3.119], [5.514, 0.639, 4.469], [9.03, 0.616, 9.03], [0.475, 7.878, 7.946], [7.274, 4.754, 8.672], [7.111, 2.071, 9.203], [6.448, 7.723, 0.781], [2.378, 1.792, 5.037], [3.873, 5.39, 4.41], [5.808, 6.77, 7.82], [3.255, 6.521, 1.422], [7.045, 4.25, 2.525], [8.019, 1.23, 0.818], [0.189, 3.322, 0.128], [0.356, 8.612, 9.231], [4.61, 3.488, 5.976], [2.748, 0.137, 7.113], [8.894, 8.646, 6.963], [6.395, 1.608, 5.196], [8.296, 6.11, 1.404], [7.17, 5.919, 5.453], [6.799, 7.036, 8.855], [5.26, 8.494, 0.944], [0.24, 5.705, 6.011], [2.737, 7.632, 3.85], [5.043, 3.376, 0.99], [1.113, 9.05, 2.165], [4.76, 8.743, 2.327], [8.697, 0.793, 7.526], [4.372, 6.456, 5.443], [1.556, 4.195, 2.401], [6.96, 2.804, 2.818], [4.492, 8.866, 9.08], [4.913, 1.436, 7.223], [8.461, 6.599, 5.782], [3.593, 4.215, 5.282], [1.973, 3.794, 7.468]]}}, "structure_relaxed_by_dft": {"cubic_cell_side_angstrom": 9.268, "positions_angstrom": {"B": [[5.89, 8.683, 3.417], [2.74, 6.468, 9.149], [6.144, 3.26, 5.939], [1.946, 5.584, 1.644], [4.852, 0.947, 2.961], [2.303, 6.094, 4.142], [1.781, 1.181, 6.339], [0.137, 6.45, 8.42], [4.578, 7.697, 8.04], [0.555, 3.227, 6.791], [4.462, 5.512, 1.629], [5.795, 6.403, 6.241], [7.905, 3.477, 9.038], [7.299, 1.565, 7.688], [2.194, 1.296, 0.545], [5.547, 2.332, 2.182], [5.87, 5.278, 8.523], [0.108, 4.463, 3.377], [0.227, 3.854, 1.594], [3.893, 7.805, 4.848], [3.051, 0.302, 8.75], [2.069, 8.102, 7.566], [3.552, 7.643, 2.454], [1.939, 8.799, 3.491], [0.536, 6.579, 1.498], [3.013, 6.481, 6.425], [6.777, 6.349, 4.04], [9.078, 1.962, 4.903], [4.667, 1.257, 8.834], [8.012, 1.571, 2.344], [2.8, 3.125, 4.463], [0.289, 1.873, 0.767], [4.172, 3.593, 2.392], [8.088, 8.757, 4.368], [2.219, 1.842, 2.725], [7.353, 2.303, 4.27], [1.187, 4.288, 8.716], [2.388, 4.601, 6.205], [7.339, 7.293, 1.944], [7.399, 4.414, 5.864]], "C": [[6.24, 1.699, 6.606], [5.195, 4.72, 0.524], [1.356, 5.755, 0.006], [1.308, 1.158, 1.755], [2.691, 3.277, 2.864], [7.155, 7.789, 3.458], [8.441, 0.972, 3.841], [5.647, 2.162, 0.447], [6.107, 5.188, 3.177], [2.993, 2.807, 7.789], [8.512, 8.132, 5.759], [3.104, 2.004, 8.932], [0.291, 1.683, 6.519], [1.716, 5.882, 5.733], [4.719, 4.923, 3.207], [8.262, 4.786, 2.102], [4.125, 2.617, 6.938], [2.345, 0.918, 3.952], [4.484, 9.134, 5.318], [4.131, 0.285, 6.562], [8.964, 4.305, 6.063], [0.703, 8.108, 1.259], [7.982, 6.104, 9.054], [9.026, 3.517, 4.634], [3.217, 7.021, 7.829], [1.215, 5.556, 3.111], [5.402, 0.65, 4.448], [8.929, 0.569, 9.059], [0.494, 7.921, 7.946], [7.292, 4.808, 8.694], [7.101, 2.124, 9.175], [6.444, 7.732, 0.776], [2.372, 1.759, 5.025], [3.841, 5.393, 4.389], [5.819, 6.811, 7.805], [3.286, 6.471, 1.392], [7.079, 4.251, 2.588], [8.016, 1.218, 0.784], [0.182, 3.325, 0.149], [0.346, 8.621, 9.252], [4.602, 3.444, 5.927], [2.701, 0.141, 7.087], [8.881, 8.671, 6.974], [6.3, 1.558, 5.186], [8.304, 6.14, 1.42], [7.173, 5.97, 5.514], [6.808, 7.055, 8.862], [5.246, 8.508, 0.919], [0.247, 5.742, 6.046], [2.79, 7.593, 3.816], [5.08, 3.389, 0.917], [1.123, 9.024, 2.18], [4.752, 8.754, 2.297], [8.652, 0.791, 7.539], [4.387, 6.449, 5.447], [1.584, 4.194, 2.367], [6.98, 2.79, 2.801], [4.477, 8.859, 9.066], [4.897, 1.41, 7.235], [8.491, 6.647, 5.806], [3.576, 4.205, 5.273], [1.959, 3.777, 7.435]]}}, "run_times": ["melt and quenches on learned NEPs in LAMMPS, and an anneal on PET-MAD-S 1.6, 6 runs (98 to 102 atoms): 4,433 to 4,690 s each on 4 vCPUs (AMD EPYC).", "r²SCAN+rVV10 relaxation in VASP, 6 runs (98 to 102 atoms): 345 to 761 s each on 16 vCPUs (AMD EPYC, Intel Xeon).", "r²SCAN response to a field in VASP, 2 runs (98 to 102 atoms): 916 to 1,104 s each on 16 vCPUs (AMD EPYC).", "r²SCAN+rVV10 force constants in VASP, 2 runs (98 to 102 atoms): 448 to 621 s each on 16 vCPUs (AMD EPYC, Intel Xeon).", "r²SCAN+rVV10 elastic constants in VASP, 5 runs (98 to 102 atoms): 506 to 1,018 s each on 16 vCPUs (AMD EPYC).", "HSE06 levels in VASP, 4 runs (98 to 102 atoms): 45 to 81 s each on 16 vCPUs (AMD EPYC, Intel Xeon).", "r²SCAN optical spectrum in VASP, 4 runs (98 to 102 atoms): 149 to 247 s each on 16 vCPUs (Intel Xeon).", "r²SCAN response to a field in VASP, with no result, 2 runs: 3,179 to 3,628 s each on 16 vCPUs (AMD EPYC).", "r²SCAN+rVV10 elastic constants in VASP, with no result: 279 s on 16 vCPUs (AMD EPYC)."]}